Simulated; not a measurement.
{"formula": "Ta3PdCu", "space_group": "I4mm", "property": "electric field gradients and quadrupole couplings", "method": {"name": "r²SCAN", "program": "our DFT code", "known_error": "In our tests on 74 crystals, 83 quadrupole couplings of various elements lay typically 10% from the measured ones, and within 25% four times in five, though small ones can be far off."}, "notes": ["The gradients are for atoms at rest. Vzz is the tensor's principal value of largest size. A coupling is the size of eQVzz/h, for the isotope's tabulated quadrupole moment Q (Stone, IAEA, INDC(NDS)-0833, 2021). A site's number counts its element's sites in the structure's order.", "Spin–orbit coupling is left out, which can move the gradients at and beside Ta. In our tests it moved some heavy elements' by next to nothing, and Bi's in Bi₂Se₃ by over half.", "The gradient at Pd is what is left of large parts that cancel. In our repeats of gradients over 0.3 × 10²¹ V/m² that passed our other checks, our DFT code's and VASP's sizes differed by over a quarter at 3 of 36 sites of Pd and 12 of 55 of Pt."], "caution": "Some of these results are doubtful; see the notes after them.", "values": {"sites": {"Ta1": {"Vzz_1e21_V_per_m2": 4.28, "asymmetry": 0.0, "isotope": "181Ta", "quadrupole_coupling_size_MHz": 328, "highest_NQR_line_MHz": 70.4}, "Ta2": {"Vzz_1e21_V_per_m2": 3.91, "asymmetry": 0.0, "isotope": "181Ta", "quadrupole_coupling_size_MHz": 299, "highest_NQR_line_MHz": 64.2}, "Ta3": {"Vzz_1e21_V_per_m2": 17.9, "asymmetry": 0.0, "isotope": "181Ta", "quadrupole_coupling_size_MHz": 1376, "highest_NQR_line_MHz": 295}, "Pd": {"Vzz_1e21_V_per_m2": -2.42, "asymmetry": 0.0, "isotope": "105Pd", "quadrupole_coupling_size_MHz": 38.6, "highest_NQR_line_MHz": 11.6}, "Cu": {"Vzz_1e21_V_per_m2": -0.45, "asymmetry": 0.0, "Vzz_axis": "along c (towards a neighbouring Ta)", "isotope": "63Cu", "quadrupole_coupling_size_MHz": 2.38, "highest_NQR_line_MHz": 1.19}}}, "structure": {"cell": {"a": 3.279, "c": 14.979}, "sites": [["Ta", "2a", 0, 0, 0], ["Ta", "2a", 0, 0, 0.2163], ["Ta", "2a", 0, 0, 0.6062], ["Pd", "2a", 0, 0, 0.816], ["Cu", "2a", 0, 0, 0.4069]], "relaxed_in": "r²SCAN", "starting_structure": "a guess, made by putting other elements into another crystal's structure, and relaxing or resizing it with learned potentials"}, "ground_state": {"method": "r²SCAN", "program": "our DFT code", "energy_above_hull_meV_per_atom": 0, "magnetic_order": "none"}, "notes_on_the_results": {"notes": ["At Cu, a coarser mesh of k-points changes the gradient by 6%.", "By Löwdin's projections, Cu's d orbitals hold 9.65 electrons, and dxy + dx²−y² − (dxz + dyz)/2 − dz² is +0.03, with z along the axis of Vzz. These counts move charge from anions to cations, so they compare only between sites with like neighbours, and to about 0.03 electron. A positive imbalance makes Vzz more positive, but uneven p orbitals, which aren't counted, often outweigh it.", "At Ta1, Ta2, Ta3 and Pd, a coarser mesh of k-points may change the gradient by up to a quarter, or by 0.04 × 10²¹ V/m² where it is small."]}, "run_times": {"this_property": ["Our DFT code, r²SCAN single point with electric field gradients, 2 runs (5 atoms): 29 s (2,352 k-points) and 53 s (5,400 k-points) on 4 vCPUs (AMD EPYC).", "Our DFT code, r²SCAN single point (5 atoms, 1,125 k-points): 19 s on 4 vCPUs (AMD EPYC).", "Together these used 6.7 vCPU-minutes."]}}